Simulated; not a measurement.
{"formula": "Ca5Al2", "space_group": "R-3m", "property": "plasma frequency and Fermi velocity", "method": {"name": "r²SCAN", "program": "The DFT code and BoltzTraP2 26.3.1", "known_error": "In our tests on 28 metals, its plasma frequencies missed the measured ones by 13% in the median and were mostly too high, most of all in the magnets Fe and FeSn, at 1.7 and 2.6 times the measured."}, "notes": ["BoltzTraP2 interpolated the bands from 290 irreducible k-points. The sums over the Fermi surface are at 300 K, without spin–orbit coupling. The plasma frequency is Drude's, unscreened. All electrons are taken to have one mean free path λ, which isn't calculated. Correlations that make electrons heavier are left out."], "caution": "Some of these results are doubtful; see the notes after them.", "structure": {"cell": {"a": 5.457, "c": 26.195}, "sites": [["Ca", "3a", 0, 0, 0], ["Ca", "6c", 0, 0, 0.1342], ["Ca", "6c", 0, 0, 0.3902], ["Al", "6c", 0, 0, 0.2588]], "relaxed_in": "r²SCAN", "starting_structure": "a calculated one from the Open Quantum Materials Database"}, "values": {"plasma_frequency_eV": 1.13, "rms_fermi_velocity_1e5_m_per_s": 2.62, "resistivity_times_mean_free_path_1e-16_ohm_m2": 125, "lowest_plasma_frequency_eV": 1.0, "highest_plasma_frequency_eV": 1.19, "resistivity_times_mean_free_path_along_best_axis_1e-16_ohm_m2": 123, "resistivity_times_mean_free_path_along_worst_axis_1e-16_ohm_m2": 127}, "ground_state": {"method": "r²SCAN", "program": "dft", "energy_above_hull_meV_per_atom": 26, "magnetic_order": "none"}, "notes_on_the_results": {"notes": ["The plasma frequency is 1.19 eV in the ab plane and 1.00 along c, with a root mean square of 1.13. On their own k-mesh, these sums have 0.23 states per eV and atom at the Fermi level.", "The resistivity times λ is 123 × 10⁻¹⁶ Ω m² in the ab plane and 127 along c, with a harmonic mean of 125.", "In this method it has few carriers, whose number rests on a slight overlap of the bands, so these figures are only rough.", "The remaining notes are on the crystal's structure and ground state.", "The crystal's relaxation began in space group C2/c with 14 atoms in the primitive cell, and ended within 0.03 Å of the higher symmetry of space group R-3m."]}, "run_times": {"this_property": ["r²SCAN single point with band energies, 2 runs (7 atoms, 196 k-points): 23 s (bands at 48 k-points) and 25 s (bands at 98 k-points) on 4 vCPUs (Intel Xeon).", "r²SCAN single point with band energies, 3 runs (7 atoms, 196 k-points): from 6 s (bands at 290 k-points) to 7 s (bands at 320 k-points) on 16 vCPUs (AMD EPYC), summing to 19 s.", "BoltzTraP2, band interpolation and Boltzmann transport, 3 runs (7 atoms): from 2 s (7 bands, 98 irreducible k-points) to 3 s (6 bands, 290 irreducible k-points) on 4 vCPUs (Intel Xeon), summing to 8 s.", "Together these used 8.8 vCPU-minutes."]}}